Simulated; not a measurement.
{"formula": "NiGeSe3", "space_group": "C2/m", "property": "orbital make-up of the electronic states", "method": {"name": "r²SCAN+rVV10, with Löwdin's projections of the states", "program": "our DFT code", "known_error": "In our tests on 61 crystals, our DFT code and VASP agreed within 0.05 eV on a centre and 1 point on a share nine times in ten, but another choice of orbitals often changes a share by 10 to 60% of itself, and typically moves a centre by 0.1 eV, or by 0.3 for an early metal's d and 0.7 for a metal's p."}, "notes": ["Our DFT code projects the states on free atoms' orbitals, made orthogonal by Löwdin's method, and our own script averages over energy, so counts and shares are approximate.", "A shell's centre is the mean energy of the middle 80% of its filled states, over all its element's atoms, and its marks are the means around their 10% and 90% points. Its count includes its share of the bonds, so a formally empty shell has one too.", "Energies are from the valence-band top, and states are counted down to −12 eV, or −17 for Ge 4s, Ge 4p and Se 4p. A shell may have gaps between its marks, so its centre is a mean and needn't be a level. Weight in a distant band can pull a mark far out, and the centre too.", "The shares of the highest filled and the lowest empty state are means over any states that are degenerate with them. Those within 0.3 eV can differ, since a flatter band nearby can outweigh that state.", "The rest of the states lies in shells that aren't named, such as most elements' outer s, or in no orbital, as between the atoms. Most metals' empty p shells aren't projected on, so their neighbours' counts and shares take in part of that weight.", "These states are calculated without spin–orbit coupling, which would split Se 4p."], "caution": "The crystal's structure or ground state is in some doubt; see the notes after the results.", "values": {"filled_shells": {"Ni 3d": {"electrons_per_atom": 8.8, "centre_eV": -1.33, "lower_mark_eV": -3.5, "upper_mark_eV": -0.4}, "Ge 4s": {"electrons_per_atom": 1.3, "centre_eV": -9.91, "lower_mark_eV": -14.9, "upper_mark_eV": -5.7}, "Ge 4p": {"electrons_per_atom": 2.3, "centre_eV": null, "lower_mark_eV": null, "upper_mark_eV": -2.3}, "Se 4p": {"electrons_per_atom": 4.4, "centre_eV": -3.25, "lower_mark_eV": -6.2, "upper_mark_eV": -1.0}}, "shares_within_0.3_eV_of_the_valence_band_top_percent": {"Ni 3d": 69, "Se 4p": 25, "Ge 4p": 2, "the rest": 4}, "shares_within_0.3_eV_of_the_conduction_band_bottom_percent": {"Se 4p": 44, "Ni 3d": 36, "Ge 4s": 7, "Ge 4p": 4, "the rest": 8}, "shares_of_the_highest_filled_state_percent": {"Ni 3d": 51, "Se 4p": 47, "the rest": 2}, "shares_of_the_lowest_empty_state_percent": {"Ni 3d": 46, "Se 4p": 40, "Ge 4p": 6, "Ge 4s": 1, "the rest": 8}}, "structure": {"cell": {"a": 14.774, "b": 3.513, "c": 9.271, "beta": 104.78}, "sites": [["Ni", "4i", 0.1194, 0, 0.4676], ["Ge", "4i", 0.4133, 0, 0.2017], ["Se", "4i", 0.1303, 0, 0.9699], ["Se", "4i", 0.3159, 0, 0.3728], ["Se", "4i", 0.4204, 0, 0.7003]], "relaxed_in": "r²SCAN+rVV10", "starting_structure": "a calculated one from the Alexandria database"}, "ground_state": {"method": "r²SCAN+rVV10", "program": "our DFT code", "energy_above_hull_meV_per_atom": 49, "magnetic_order": "none"}, "notes_on_the_results": {"notes": ["Part of Ge 4p lies far down, among the s bands, which pull its lower mark down to −13.7 eV, and can pull its centre too, which comes out at −5.94 eV, so neither is given as a value.", "The remaining notes are on the crystal's structure and ground state.", "The crystal's relaxation moved far from the starting structure.", "At its size, the gap in r²SCAN+rVV10 is typically 20 to 40% too narrow, by our tests, and can be under half the real one."]}, "run_times": {"this_property": ["Our DFT code, r²SCAN+rVV10 single point with density of states (10 atoms, 324 k-points, 1,792-point k-mesh for the density of states): 98 s on 16 vCPUs (AMD EPYC)."]}}